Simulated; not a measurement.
{"material": "amorphous SiO₂/largely crystalline HfO₂ with an oxide layer of 75% Ti and 25% Ge", "family": "dipole layers between amorphous silica and largely crystalline hafnia", "design": {"dopant": "Ti", "codopant": "Ge", "share": 25}, "added_cations_1e14_per_cm2": {"Ge": 1.81, "Ti": 5.44}, "method": "Learned potentials made this structure. NEP89 quenched the two films, and PET-MAD relaxed them, and then, with every mass set to 25 u, melted the middle of the stack at 5000 K, held it at 3200 K for 4.5 ps, cooled it to 1400 K in 9 ps and then to 100 K, and relaxed it. r²SCAN at 500 eV (PAW, Γ point, dipole correction) then relaxed it for up to 12 steps, towards 0.12 eV/Å. Atoms tagged 0 stayed where the potentials put them, and those tagged 2 moved as one body. The undoped stacks' and crystalline oxides' values were calculated beforehand in the DFT code, with the same PAW files. A threshold shift is the vacuum step of a blank, which is the same stack with a layer of HfO₂, less this stack's.", "check_against_measurements": "This method missed its check: for six elements, differences between mean shifts were 0.32 V off, where 0.25 was allowed and predicting no change gives 0.44. That supports a large change's direction, and not its size. The other quantities are unchecked. No measured shift was compared for Ge. Measured with Ti alone, in other stacks: about +0.25 V for 1 nm of its oxide (Maeng et al., Applied Physics Letters 96, 082905, 2010).", "limits": "There is no silicon channel, gate metal or fixed charge, and the layer was put at the interface by hand. The potentials have no explicit long-range electrostatics. PET-MAD's energies favour large dipoles more than r²SCAN's do, so it probably exaggerates differences between layers. The slab's free faces can set its gap. The melt's height is fixed by an assumed volume for each oxide, which the added thickness mostly repeats.", "note": "This is one small glass. Its step scatters from glass to glass by 0.6 to 1.2 V, depending on the layer, so only the mean of many is a prediction. A state's shares are as the DFT code divides it among the atoms, and another division would give other shares.", "zero_of_the_shifts": "The blank only adds HfO₂ to HfO₂, which should shift nothing, yet its vacuum step lies 0.26 ± 0.05 V from that of the stack with no layer, for an unknown cause. So the zero of these shifts is unsure by about that much, and those from the blank were mostly more negative than the measured ones. This layer's mean shift is negative from the blank and positive from the stack with no layer, so the calculation doesn't show which way it moves a threshold.", "threshold_shift_of_all_cells_V": {"mean": -0.078, "standard_error": 0.054, "cells": 124, "mean_from_the_stack_with_no_layer": 0.187}, "r2SCAN": {"vacuum_step_hafnia_less_silica_eV": 0.189, "slab_gap_eV": 2.916, "highest_filled_state_shares": {"O": 0.96, "Si": 0.0, "Hf": 0.03, "Ti": 0.01, "Ge": 0.01}, "lowest_empty_state_shares": {"O": 0.19, "Si": 0.01, "Hf": 0.01, "Ti": 0.78, "Ge": 0.01}, "threshold_shift_V": -0.736, "largest_force_left_eV_per_angstrom": 0.119, "dopants": {"Ge": {"effective_coordination_number": 4.93, "oxygen_bond_angstrom": 1.804, "share_of_its_oxygens_on_Si": 0.1, "share_of_its_oxygens_on_Hf": 0.6}, "Ti": {"effective_coordination_number": 4.46, "oxygen_bond_angstrom": 1.876, "share_of_its_oxygens_on_Si": 0.54, "share_of_its_oxygens_on_Hf": 0.42}}, "Si_O_Si_bridges": 39, "oxygens_on_one_Si": 17, "O_O_bonds": 0}, "structure_from_the_learned_potentials": {"cell_angstrom": [10.5, 10.5, 29.0], "elements": "O O Si Si O O O O O Si O O O Si Si Si O O Si O Si O O Si O Si O Si O O O O O O O Si Si O Si O Si Si Si O O O Si Si O Si O O O O Si O O Si O O O O O O Si O O O O O Si O Hf O O O O Hf Hf Hf O O O O O Hf O Hf O Hf O O O O Hf Hf O O Hf O O O Hf Hf Hf O O O O Hf O O Hf O O Hf Hf O O O O O O O O Hf O Hf O O O O Hf O O O Hf Hf O Hf O O Hf O Ti Ge O O O Ti Ti O O O O Ti O O O O Ti O O Ti O Ge O O", "tags": "010111000101001111101011001110110110000000100001010000011011101101010011221212221111212121112222121211121222112221121122122111121112122122211212111111111111111111111111", "positions_angstrom": [[4.548, 9.423, 6.326], [9.938, 3.564, 9.489], [1.286, 8.733, 8.935], [0.854, 2.53, 9.811], [1.805, 9.101, 15.04], [3.999, 10.408, 14.259], [8.358, 1.677, 8.496], [8.595, 7.397, 7.79], [8.01, 4.345, 7.602], [5.049, 7.006, 10.089], [7.079, 8.586, 5.837], [0.6, 1.567, 11.052], [4.397, 6.359, 8.713], [4.321, 5.8, 7.217], [2.4, 10.378, 14.195], [6.225, 8.411, 16.321], [8.537, 8.708, 9.93], [10.41, 6.077, 13.912], [9.379, 4.871, 13.65], [0.946, 1.65, 8.478], [9.309, 7.435, 9.245], [2.76, 8.645, 8.248], [6.731, 0.504, 9.965], [6.101, 4.339, 10.844], [8.089, 6.135, 5.61], [7.242, 4.876, 6.257], [7.357, 9.437, 12.108], [3.683, 2.831, 9.81], [6.249, 0.387, 17.094], [6.336, 0.711, 5.354], [6.602, 6.877, 15.88], [5.862, 8.422, 10.014], [6.229, 2.314, 7.394], [9.616, 3.756, 14.782], [5.002, 3.784, 9.77], [0.662, 1.818, 6.868], [0.393, 9.435, 6.261], [3.767, 2.085, 8.328], [6.037, 2.273, 5.796], [2.039, 2.406, 6.292], [8.977, 3.139, 8.065], [6.831, 1.205, 8.394], [0.84, 10.495, 11.541], [0.237, 0.528, 5.962], [6.647, 10.227, 7.773], [4.456, 2.57, 5.655], [3.451, 2.866, 6.911], [7.106, 9.428, 10.495], [1.895, 8.942, 5.819], [3.548, 6.373, 12.613], [9.952, 2.892, 6.783], [6.951, 3.549, 5.285], [3.434, 4.455, 7.193], [9.718, 8.455, 5.667], [8.378, 7.651, 6.202], [3.74, 2.097, 11.252], [2.146, 3.488, 9.845], [3.227, 8.516, 6.674], [9.978, 9.946, 12.193], [2.285, 7.17, 13.209], [0.237, 4.898, 17.618], [3.613, 6.975, 6.346], [6.324, 1.342, 14.667], [6.14, 5.936, 10.664], [6.135, 9.835, 6.276], [9.032, 6.054, 10.081], [0.512, 7.299, 9.112], [3.82, 7.036, 11.142], [0.296, 9.447, 7.874], [5.799, 5.492, 6.651], [9.034, 4.573, 10.662], [1.321, 9.606, 10.276], [1.455, 0.123, 22.186], [5.29, 8.877, 21.706], [1.132, 7.177, 20.092], [0.086, 0.127, 23.658], [0.942, 3.691, 20.105], [9.292, 1.873, 23.286], [1.454, 7.123, 22.184], [9.292, 8.871, 23.288], [5.738, 4.327, 15.301], [9.911, 8.643, 14.64], [4.161, 10.317, 19.06], [2.083, 3.732, 16.071], [5.335, 7.126, 23.665], [3.179, 9.169, 17.688], [8.147, 0.123, 23.714], [6.282, 3.631, 17.104], [2.567, 1.873, 21.902], [0.041, 5.497, 19.613], [9.39, 7.472, 18.734], [4.896, 6.494, 13.507], [0.087, 7.126, 23.659], [8.146, 3.624, 23.713], [4.039, 8.872, 23.29], [6.703, 7.123, 22.191], [3.261, 0.425, 16.655], [0.039, 5.379, 21.701], [5.617, 8.894, 19.572], [7.815, 1.873, 21.902], [3.983, 7.755, 19.071], [6.706, 0.045, 20.036], [9.511, 3.42, 16.746], [1.454, 3.623, 22.185], [7.828, 1.012, 18.572], [8.146, 7.122, 23.715], [5.335, 0.125, 23.663], [7.816, 5.374, 21.901], [7.072, 9.272, 15.189], [4.424, 1.979, 19.164], [7.817, 8.872, 21.902], [5.335, 3.625, 23.665], [4.039, 5.372, 23.291], [8.642, 5.18, 19.608], [8.043, 4.808, 17.057], [4.04, 1.872, 23.291], [0.085, 10.213, 15.974], [6.382, 2.523, 18.91], [0.04, 8.877, 21.702], [5.289, 5.378, 21.707], [3.852, 2.464, 14.371], [0.086, 3.624, 23.657], [2.894, 3.624, 23.713], [0.382, 1.686, 17.093], [9.421, 0.116, 19.527], [0.434, 1.787, 19.494], [9.196, 2.56, 18.747], [6.704, 0.122, 22.191], [4.471, 2.557, 17.121], [1.763, 6.638, 16.013], [7.827, 2.272, 16.583], [2.895, 0.123, 23.713], [0.069, 8.948, 19.511], [0.039, 1.878, 21.7], [2.568, 8.873, 21.898], [1.369, 0.035, 20.108], [9.291, 5.373, 23.287], [6.703, 3.624, 22.191], [5.288, 1.878, 21.707], [4.396, 5.637, 19.589], [1.436, 0.993, 14.97], [2.894, 7.123, 23.712], [7.677, 6.386, 18.41], [2.567, 5.373, 21.9], [4.732, 1.147, 15.416], [1.885, 5.192, 16.971], [8.926, 0.523, 14.524], [2.009, 10.421, 12.626], [4.618, 8.594, 16.448], [2.235, 2.017, 16.736], [6.276, 5.766, 14.459], [5.745, 3.804, 12.324], [9.696, 4.329, 12.083], [5.789, 5.267, 18.256], [3.192, 4.761, 12.522], [4.065, 3.184, 12.767], [8.81, 10.429, 16.98], [7.867, 5.454, 13.577], [4.11, 3.718, 19.97], [2.355, 2.048, 18.577], [8.712, 9.56, 13.446], [6.442, 7.041, 20.077], [7.61, 3.842, 10.455], [1.04, 7.356, 14.506], [2.814, 5.484, 18.37], [7.495, 0.507, 15.755], [1.047, 9.298, 17.648], [6.775, 8.347, 17.894]]}, "structure_after_r2SCAN": {"cell_angstrom": [10.5, 10.5, 29.0], "elements": "O O Si Si O O O O O Si O O O Si Si Si O O Si O Si O O Si O Si O Si O O O O O O O Si Si O Si O Si Si Si O O O Si Si O Si O O O O Si O O Si O O O O O O Si O O O O O Si O Hf O O O O Hf Hf Hf O O O O O Hf O Hf O Hf O O O O Hf Hf O O Hf O O O Hf Hf Hf O O O O Hf O O Hf O O Hf Hf O O O O O O O O Hf O Hf O O O O Hf O O O Hf Hf O Hf O O Hf O Ti Ge O O O Ti Ti O O O O Ti O O O O Ti O O Ti O Ge O O", "tags": "010111000101001111101011001110110110000000100001010000011011101101010011221212221111212121112222121211121222112221121122122111121112122122211212111111111111111111111111", "positions_angstrom": [[4.548, 9.423, 6.326], [9.943, 3.611, 9.444], [1.286, 8.733, 8.935], [0.868, 2.59, 9.773], [1.783, 9.35, 14.995], [3.922, 10.609, 13.961], [8.358, 1.677, 8.496], [8.595, 7.397, 7.79], [8.01, 4.345, 7.602], [5.038, 7.064, 10.048], [7.079, 8.586, 5.837], [0.584, 1.655, 11.019], [4.397, 6.359, 8.713], [4.321, 5.8, 7.217], [2.323, 10.598, 14.054], [6.104, 8.757, 16.018], [8.517, 8.769, 9.868], [10.42, 6.224, 13.907], [9.373, 5.05, 13.526], [0.946, 1.65, 8.478], [9.305, 7.485, 9.233], [2.76, 8.645, 8.248], [6.683, 0.549, 9.943], [6.107, 4.393, 10.796], [8.089, 6.135, 5.61], [7.242, 4.876, 6.257], [7.235, 9.429, 12.016], [3.692, 2.895, 9.801], [5.994, 0.582, 16.607], [6.336, 0.711, 5.354], [6.598, 7.183, 15.745], [5.854, 8.458, 9.873], [6.229, 2.314, 7.394], [9.53, 3.848, 14.56], [5.035, 3.812, 9.702], [0.662, 1.818, 6.868], [0.393, 9.435, 6.261], [3.767, 2.085, 8.328], [6.037, 2.273, 5.796], [2.039, 2.406, 6.292], [8.977, 3.139, 8.065], [6.831, 1.205, 8.394], [0.737, 10.559, 11.445], [0.237, 0.528, 5.962], [6.647, 10.227, 7.773], [4.456, 2.57, 5.655], [3.451, 2.866, 6.911], [7.064, 9.456, 10.411], [1.895, 8.942, 5.819], [3.559, 6.593, 12.561], [9.952, 2.892, 6.783], [6.951, 3.549, 5.285], [3.434, 4.455, 7.193], [9.718, 8.455, 5.667], [8.378, 7.651, 6.202], [3.707, 2.271, 11.285], [2.15, 3.558, 9.757], [3.227, 8.516, 6.674], [9.822, 10.036, 11.964], [2.285, 7.381, 13.159], [-0.035, 5.206, 17.222], [3.613, 6.975, 6.346], [6.141, 1.596, 14.247], [6.113, 5.994, 10.64], [6.135, 9.835, 6.276], [8.988, 6.114, 10.038], [0.512, 7.299, 9.112], [3.782, 7.188, 11.054], [0.296, 9.447, 7.874], [5.799, 5.492, 6.651], [9.033, 4.638, 10.603], [1.285, 9.674, 10.209], [1.105, 0.383, 21.803], [4.94, 9.137, 21.324], [0.799, 7.453, 19.725], [-0.264, 0.387, 23.276], [0.622, 3.939, 19.714], [8.942, 2.133, 22.904], [1.104, 7.383, 21.802], [8.942, 9.131, 22.906], [5.497, 4.604, 14.959], [9.887, 8.874, 14.447], [3.811, 10.472, 18.578], [2.025, 4.11, 15.799], [4.985, 7.386, 23.282], [2.89, 9.254, 17.133], [7.797, 0.383, 23.332], [6.001, 3.878, 16.794], [2.217, 2.133, 21.52], [-0.281, 5.769, 19.244], [9.091, 7.73, 18.331], [4.956, 6.822, 13.357], [-0.263, 7.386, 23.277], [7.796, 3.884, 23.33], [3.689, 9.132, 22.907], [6.353, 7.383, 21.808], [3.02, 0.634, 16.277], [-0.311, 5.639, 21.319], [5.229, 9.148, 19.204], [7.465, 2.133, 21.52], [3.696, 7.93, 18.555], [6.265, 0.363, 19.644], [9.245, 3.671, 16.514], [1.104, 3.883, 21.803], [7.569, 1.221, 18.229], [7.796, 7.382, 23.333], [4.985, 0.385, 23.281], [7.466, 5.634, 21.519], [7.014, 9.522, 14.856], [4.246, 2.142, 18.94], [7.467, 9.132, 21.52], [4.985, 3.885, 23.282], [3.689, 5.633, 22.908], [8.322, 5.442, 19.166], [7.756, 5.039, 16.666], [3.69, 2.132, 22.909], [-0.063, 10.57, 15.745], [6.168, 2.758, 18.556], [-0.31, 9.138, 21.32], [4.939, 5.638, 21.325], [3.613, 2.615, 14.334], [-0.264, 3.884, 23.275], [2.544, 3.884, 23.33], [0.238, 1.99, 16.79], [9.079, 0.334, 19.209], [0.216, 2.042, 19.097], [8.928, 2.765, 18.398], [6.354, 0.382, 21.809], [4.278, 2.704, 16.828], [1.728, 7.061, 15.994], [7.557, 2.517, 16.229], [2.545, 0.383, 23.331], [-0.246, 9.191, 19.154], [-0.311, 2.138, 21.318], [2.218, 9.134, 21.516], [1.054, 0.303, 19.742], [8.941, 5.633, 22.905], [6.353, 3.884, 21.808], [4.938, 2.138, 21.324], [4.154, 5.878, 19.26], [1.27, 1.246, 14.627], [2.544, 7.383, 23.33], [7.36, 6.69, 17.99], [2.217, 5.634, 21.518], [4.651, 1.233, 15.226], [1.671, 5.48, 16.766], [8.817, 0.772, 14.168], [1.875, 10.371, 12.523], [4.494, 8.826, 15.996], [2.188, 2.345, 16.394], [6.286, 6.028, 14.312], [5.781, 3.88, 12.271], [9.757, 4.484, 11.996], [5.474, 5.528, 17.84], [3.256, 4.977, 12.518], [4.076, 3.372, 12.806], [8.597, 10.753, 16.62], [7.882, 5.684, 13.412], [3.957, 3.938, 19.594], [2.203, 2.305, 18.24], [8.599, 9.693, 13.289], [6.085, 7.271, 19.681], [7.621, 3.898, 10.398], [0.98, 7.616, 14.391], [2.407, 5.64, 18.293], [7.356, 0.844, 15.334], [0.759, 9.577, 17.35], [6.555, 8.749, 17.621]]}, "run_times": ["melt and quench of 2 cells with the learned potential PET-MAD, 64 runs (168 atoms): 2,078 to 5,121 s each on 4 vCPUs (AMD EPYC, Intel Xeon).", "r²SCAN relaxation, 128 runs (168 atoms): 101 to 669 s each on 16 vCPUs (AMD EPYC, Intel Xeon).", "HSE06 single point, 4 runs (168 atoms): 376 to 597 s each on 16 vCPUs (AMD EPYC)."]}